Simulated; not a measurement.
{"formula": "Mg3Ag5Sn", "space_group": "P6_3/mcm", "property": "optical response and colour of a metal", "method": {"name": "r²SCAN", "program": "dft", "known_error": "In our tests on 21 metals, its reflectance near 633 nm missed the measured one by 4 percentage points in the median, but by 19 to 28 in copper, TiN and AuAl₂, and in an earlier test by 38 in VN."}, "notes": ["The spectrum is that of independent particles, without local fields or spin–orbit coupling. The free electrons' damping isn't calculated, but taken as 0.1 eV. The transitions between bands are smeared by 0.1 eV, and their lifetimes, which would smooth peaks and dips, are left out.", "A reflectance is a flat surface's at normal incidence, and the colour is that of its mirror reflection in daylight. They and ε are means over polarisations. The film is free-standing and has that mean ε, and the sunlight is AM1.5G. The sphere is far smaller than the wavelength, and a value for a range is a mean over photon energy.", "r²SCAN puts the filled d bands of Ag too high, so any transitions from them begin too low, in a true metal by some tenths of an eV.", "The lowest plasmon is taken as the first energy at which ε₁ rises through zero with an ε₂ under 2, or under 5 if that zero is sharp. The strongest peak of energy loss can lie far higher. Over 8 eV ε₁ often grazes zero, so the plasmon can be many eV wide, and another zero could have counted. Its energy hasn't been tested against measurement."], "values": {"unscreened_plasma_energy_of_free_electrons_eV": 5.89, "least_unscreened_plasma_energy_over_polarisations_eV": 5.34, "polarisation_of_plasmon_and_onset": "along c", "lowest_plasmon_eV": 8.47, "interband_onset_eV": null, "reflectance_percent": {"450 nm": 75, "550 nm": 77, "633 nm": 78, "650 nm": 78}, "permittivity_at_633_nm": {"ε1": -24, "ε2": 20}, "interband_ε2": {"0.5 eV": 83, "0.75 eV": 66, "1 eV": 47, "1.25 eV": 43, "1.5 eV": 36, "2 eV": 18, "3 eV": 6.8, "5 eV": 2.4}, "plasmonic_quality_−ε1/ε2_at_633_nm": 1.2, "colour_CIELAB": {"L*": 90, "a*": 0, "b*": 1, "C*": 1}, "sunlight_absorbed_by_an_opaque_piece_percent": 22, "daylight_through_a_10_nm_film_percent": 21, "width_of_hyperbolic_range_eV": 0.0, "absorption_of_a_small_sphere_in_water_um2_per_um3": {"400 to 700 nm": 11, "700 to 1350 nm": 2.7}, "mean_interband_ε2_from_800_to_2500_nm": 53}, "structure": {"cell": {"a": 8.19, "c": 5.789}, "sites": [["Mg", "6g", 0.3539, 0, 0.25], ["Ag", "4d", "1/3", "2/3", 0], ["Ag", "6g", 0.6754, 0, 0.25], ["Sn", "2b", 0, 0, 0]], "relaxed_in": "r²SCAN", "starting_structure": "a calculated one from the Alexandria database"}, "ground_state": {"method": "r²SCAN", "program": "dft", "energy_above_hull_meV_per_atom": 77, "magnetic_order": "none"}, "notes_on_the_results": {"notes": ["The free electrons' plasma energy is 5.89 eV (5.3 across c and 6.9 along c). The plasmon is given for light polarised along c, where the crystal conducts best. With the transitions between bands, the lowest plasmon lies at 8.47 eV, where that polarisation's ε₁ rises through zero and ε₂, with the free electrons' part, is 1.5.", "For light polarised along c, the ε₂ of the transitions between bands is already over 1 at 0.3 eV, the lowest energy that is looked at, so no onset is given. A clear window, in which it stays under 1 just above the plasmon, is looked for only where the plasmon lies under 5 eV.", "At 633 nm, by axis, ε is −19 + 20i across c and −34 + 19i along c. Depending on the polarisation, it reflects 74% across c and 85% along c, a contrast of 11 points.", "Between 0.5 and 5 eV, a small sphere of it in water absorbs with its most prominent peak at 4.98 eV, where its cross-section for each volume is 210 μm² per μm³ and ε is −2.8 + 1.9i for the polarisation that absorbs most. The sphere's plasmon needs ε₁ near −3.5 and a small ε₂."]}, "run_times": {"this_property": ["r²SCAN single point with independent-particle optics (18 atoms, 216 k-points, 238 bands, k·p interpolation between the k-points): 4.6 min on 4 vCPUs (Intel Xeon)."]}}